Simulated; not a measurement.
{"material": "AlAs₀.₅P₀.₂₅Sb₀.₂₅/MgS₀.₅₆₂₅Se₀.₄₃₇₅ on GaAs(110)", "family": "junctions between semiconductors of different families", "design": {"substrate": "GaAs", "face": "110", "first": "AlAs0.5P0.25Sb0.25", "second": "MgS0.5625Se0.4375"}, "junction": "AlAs₀.₅P₀.₂₅Sb₀.₂₅/MgS₀.₅₆₂₅Se₀.₄₃₇₅ on GaAs(110)", "substrate": "GaAs", "face": "110", "method": "VASP. Each layer is strained to the substrate's lattice and relaxed in r²SCAN+rVV10. Its band edges are HSE06's, plus the shift that spin–orbit coupling gives the valence edge in r²SCAN. A superlattice of the two, relaxed in r²SCAN, lines them up. An alloy's conduction edge is the centre of its lowest unfolded valley. Its valence edge comes from the centre of its cell's three top levels, split again by the standard three-band formula, with its parents' calculated splitting under this strain and the cell's own strength of spin–orbit coupling.", "check_against_measurements": {"summary": "Against 14 measured junctions between families, the barrier for holes missed by 0.38 eV on average and by up to 0.75. Ten have germanium or its tin alloy as one side, six of them from one laboratory, and all ten steps came out too large in size. Only two join a III–V to a II–VI, and both came out about 0.2 eV too small. The other two, with silicon and copper chloride, came out 0.6 eV too small, and silicon-rich layers were left out of these rules after that was seen. Ten were measured on (001), where the offset depends on the interface's make-up, and all were calculated on (110). Barriers for electrons missed by 0.34 on average, their changes were no better than predicting none, and the gaps weren't scored.", "properties": {"barrier for holes": {"bar": "missed, with values 0.38 eV off on average against a bar of 0.34, though its error in a change is 0.17 where predicting no change has 0.49", "least_change_taken_as_resolved": "0.65 eV"}}, "failed": {"barrier for electrons": "an error in a change of 0.34 eV, against a bar of 0.17 and 0.33 for predicting no change"}}, "limits": "The atoms are at rest and the interfaces abrupt. Each layer is taken as coherent and uniform, whether or not it could be grown so. This method's gaps are mostly too small, by up to about 0.3 eV in cubic III–V compounds, 0.5 in cubic II–VI ones and 0.9 in ZnO, so it can close a narrow gap that is really open. Real interfaces between families mix and dope each other, which is left out. Against the centre of the top levels in cells of 256 atoms, in r²SCAN without spin–orbit coupling, an alloy's valence edge was mostly within 0.04 eV, but up to 0.12 too low in alloys of very unlike anions, whose highest, partly localised level lay up to 0.18 above it. The small cell also mixes the valleys, so the conduction edge can lie 0.3 eV above the cell's lowest level, and is then uncertain by about 0.1.", "definition": "A barrier is the step in energy that a carrier meets in passing from the first layer into the second, as the mean of the superlattice's two interfaces. For electrons it is the second layer's conduction edge less the first's, and for holes the first layer's valence edge less the second's.", "barriers_eV": {"HSE06": {"electrons": 0.318, "holes": 2.171}, "HSE06 with spin–orbit coupling": {"electrons": 0.318, "holes": 2.225}}, "alignment_as_calculated": "of type I, with both carriers in the first layer, though its smaller barrier is near enough to zero for the method's error to change the type", "first_layer": {"material": "AlAs0.5P0.25Sb0.25", "cell": "one special quasirandom structure of 32 atoms", "unstrained_a_by_Vegards_law_A": 5.74, "mean_strain_in_plane_percent": -1.55, "strain_along_growth_axis_percent": 0.93, "mean_tensile_stress_in_plane_GPa": -2.4, "mean_bond_lengths_A": {"Al–As": 2.449, "Al–P": 2.392, "Al–Sb": 2.594}, "band_gap_eV": {"HSE06": 1.453, "HSE06 with spin–orbit coupling": 1.346}, "HSE06_valleys_above_conduction_edge_eV": {"X": [0.13, 0.18, 0.0], "Δ": [0.27, 0.29, 0.13], "L": [1.13, 1.09, 0.87, 0.85], "Γ": [1.12]}, "splitting_of_top_two_valence_bands_from_its_parents_under_this_strain_eV": 0.119, "small_cells_own_highest_level_above_the_valence_edge_eV": -0.014, "structure_before_relaxing": {"cell_A": [[7.992, 0.0, 0.0], [0.0, 11.302, 0.0], [0.0, 0.0, 8.194]], "symbols": ["Al", "As", "Al", "As", "Al", "P", "Al", "As", "Al", "As", "Al", "As", "Al", "As", "Al", "P", "Al", "Sb", "Al", "As", "Al", "P", "Al", "Sb", "Al", "As", "Al", "Sb", "Al", "P", "Al", "Sb"], "positions_A": [[0.0, 0.0, 1.024], [0.0, 1.413, 3.073], [1.998, 2.826, 3.073], [1.998, 4.238, 1.024], [0.0, 0.0, 5.121], [0.0, 1.413, 7.17], [1.998, 2.826, 7.17], [1.998, 4.238, 5.121], [0.0, 5.651, 1.024], [0.0, 7.064, 3.073], [1.998, 8.476, 3.073], [1.998, 9.889, 1.024], [0.0, 5.651, 5.121], [0.0, 7.064, 7.17], [1.998, 8.476, 7.17], [1.998, 9.889, 5.121], [3.996, 0.0, 1.024], [3.996, 1.413, 3.073], [5.994, 2.826, 3.073], [5.994, 4.238, 1.024], [3.996, 0.0, 5.121], [3.996, 1.413, 7.17], [5.994, 2.826, 7.17], [5.994, 4.238, 5.121], [3.996, 5.651, 1.024], [3.996, 7.064, 3.073], [5.994, 8.476, 3.073], [5.994, 9.889, 1.024], [3.996, 5.651, 5.121], [3.996, 7.064, 7.17], [5.994, 8.476, 7.17], [5.994, 9.889, 5.121]]}, "structure_after_relaxing": {"cell_A": [[7.992, 0.0, 0.0], [0.0, 11.302, 0.0], [0.0, 0.0, 8.193]], "symbols": ["Al", "As", "Al", "As", "Al", "P", "Al", "As", "Al", "As", "Al", "As", "Al", "As", "Al", "P", "Al", "Sb", "Al", "As", "Al", "P", "Al", "Sb", "Al", "As", "Al", "Sb", "Al", "P", "Al", "Sb"], "positions_A": [[0.125, 0.096, 0.968], [0.074, 1.408, 3.066], [1.921, 2.979, 3.073], [1.991, 4.239, 0.985], [0.143, 0.077, 5.182], [0.056, 1.423, 7.178], [1.989, 2.814, 7.178], [1.991, 4.233, 5.166], [0.03, 5.658, 0.998], [0.067, 7.042, 3.058], [2.002, 8.568, 3.107], [1.982, 9.848, 0.991], [0.111, 5.734, 5.14], [0.061, 7.042, 7.181], [2.02, 8.492, 7.143], [1.983, 9.866, 5.164], [3.873, 0.026, 0.874], [3.958, 1.407, 3.07], [6.104, 2.844, 2.965], [6.001, 4.254, 0.968], [3.849, 0.009, 5.275], [3.938, 1.436, 7.176], [6.0, 2.682, 7.249], [5.997, 4.24, 5.152], [3.962, 5.67, 0.975], [3.926, 7.034, 3.062], [5.988, 8.335, 3.076], [6.007, 9.871, 0.987], [3.879, 5.744, 5.17], [3.92, 7.033, 7.181], [5.951, 8.251, 7.167], [6.004, 9.873, 5.16]]}}, "second_layer": {"material": "MgS0.5625Se0.4375", "cell": "one special quasirandom structure of 32 atoms", "unstrained_a_by_Vegards_law_A": 5.773, "mean_strain_in_plane_percent": -2.11, "strain_along_growth_axis_percent": 1.98, "mean_tensile_stress_in_plane_GPa": -1.8, "mean_bond_lengths_A": {"Mg–S": 2.441, "Mg–Se": 2.537}, "band_gap_eV": {"HSE06": 3.943, "HSE06 with spin–orbit coupling": 3.889}, "HSE06_valleys_above_conduction_edge_eV": {"Γ": [0.0], "X": [0.37, 0.37, 0.28], "Δ": [0.56, 0.56, 0.5], "L": [1.77, 1.77, 1.56, 1.56]}, "splitting_of_top_two_valence_bands_from_its_parents_under_this_strain_eV": 0.121, "small_cells_own_highest_level_above_the_valence_edge_eV": 0.06, "structure_before_relaxing": {"cell_A": [[7.992, 0.0, 0.0], [0.0, 11.302, 0.0], [0.0, 0.0, 8.27]], "symbols": ["Mg", "S", "Mg", "S", "Mg", "Se", "Mg", "S", "Mg", "S", "Mg", "S", "Mg", "Se", "Mg", "Se", "Mg", "S", "Mg", "S", "Mg", "S", "Mg", "Se", "Mg", "S", "Mg", "Se", "Mg", "Se", "Mg", "Se"], "positions_A": [[0.0, 0.0, 1.034], [0.0, 1.413, 3.101], [1.998, 2.826, 3.101], [1.998, 4.238, 1.034], [0.0, 0.0, 5.168], [0.0, 1.413, 7.236], [1.998, 2.826, 7.236], [1.998, 4.238, 5.168], [0.0, 5.651, 1.034], [0.0, 7.064, 3.101], [1.998, 8.476, 3.101], [1.998, 9.889, 1.034], [0.0, 5.651, 5.168], [0.0, 7.064, 7.236], [1.998, 8.476, 7.236], [1.998, 9.889, 5.168], [3.996, 0.0, 1.034], [3.996, 1.413, 3.101], [5.994, 2.826, 3.101], [5.994, 4.238, 1.034], [3.996, 0.0, 5.168], [3.996, 1.413, 7.236], [5.994, 2.826, 7.236], [5.994, 4.238, 5.168], [3.996, 5.651, 1.034], [3.996, 7.064, 3.101], [5.994, 8.476, 3.101], [5.994, 9.889, 1.034], [3.996, 5.651, 5.168], [3.996, 7.064, 7.236], [5.994, 8.476, 7.236], [5.994, 9.889, 5.168]]}, "structure_after_relaxing": {"cell_A": [[7.992, 0.0, 0.0], [0.0, 11.302, 0.0], [0.0, 0.0, 8.326]], "symbols": ["Mg", "S", "Mg", "S", "Mg", "Se", "Mg", "S", "Mg", "S", "Mg", "S", "Mg", "Se", "Mg", "Se", "Mg", "S", "Mg", "S", "Mg", "S", "Mg", "Se", "Mg", "S", "Mg", "Se", "Mg", "Se", "Mg", "Se"], "positions_A": [[0.062, 0.031, 1.107], [0.026, 1.432, 3.102], [2.001, 2.855, 3.122], [2.008, 4.196, 1.076], [0.003, 0.093, 5.14], [0.031, 1.431, 7.306], [2.055, 2.961, 7.285], [2.009, 4.201, 5.167], [-0.0, 5.573, 1.105], [0.025, 6.999, 3.1], [2.0, 8.45, 3.055], [2.014, 9.891, 1.074], [0.059, 5.649, 5.143], [0.02, 6.988, 7.309], [1.997, 8.566, 7.352], [2.017, 9.878, 5.171], [3.935, 0.089, 1.043], [3.969, 1.425, 3.1], [5.991, 2.769, 3.061], [5.984, 4.189, 1.076], [3.993, 0.163, 5.202], [3.966, 1.439, 7.307], [5.937, 2.86, 7.352], [5.981, 4.187, 5.172], [3.996, 5.592, 1.104], [3.97, 7.007, 3.092], [5.992, 8.363, 3.12], [5.979, 9.889, 1.082], [3.934, 5.678, 5.131], [3.976, 6.992, 7.306], [5.995, 8.507, 7.286], [5.975, 9.886, 5.162]]}}, "superlattice_before_relaxing": {"cell_A": [[7.992, 0.0, 0.0], [0.0, 11.302, 0.0], [0.0, 0.0, 33.037]], "symbols": ["Al", "As", "Al", "As", "Al", "P", "Al", "As", "Al", "As", "Al", "As", "Al", "As", "Al", "P", "Al", "Sb", "Al", "As", "Al", "P", "Al", "Sb", "Al", "As", "Al", "Sb", "Al", "P", "Al", "Sb", "Al", "As", "Al", "As", "Al", "P", "Al", "As", "Al", "As", "Al", "As", "Al", "As", "Al", "P", "Al", "Sb", "Al", "As", "Al", "P", "Al", "Sb", "Al", "As", "Al", "Sb", "Al", "P", "Al", "Sb", "Mg", "S", "Mg", "S", "Mg", "Se", "Mg", "S", "Mg", "S", "Mg", "S", "Mg", "Se", "Mg", "Se", "Mg", "S", "Mg", "S", "Mg", "S", "Mg", "Se", "Mg", "S", "Mg", "Se", "Mg", "Se", "Mg", "Se", "Mg", "S", "Mg", "S", "Mg", "Se", "Mg", "S", "Mg", "S", "Mg", "S", "Mg", "Se", "Mg", "Se", "Mg", "S", "Mg", "S", "Mg", "S", "Mg", "Se", "Mg", "S", "Mg", "Se", "Mg", "Se", "Mg", "Se"], "positions_A": [[0.125, 0.096, 0.968], [0.074, 1.408, 3.066], [1.921, 2.979, 3.073], [1.991, 4.239, 0.985], [0.143, 0.077, 5.182], [0.056, 1.423, 7.178], [1.989, 2.814, 7.178], [1.991, 4.233, 5.166], [0.03, 5.658, 0.998], [0.067, 7.042, 3.058], [2.002, 8.568, 3.107], [1.982, 9.848, 0.991], [0.111, 5.734, 5.14], [0.061, 7.042, 7.181], [2.02, 8.492, 7.143], [1.983, 9.866, 5.164], [3.873, 0.026, 0.874], [3.958, 1.407, 3.07], [6.104, 2.844, 2.965], [6.001, 4.254, 0.968], [3.849, 0.009, 5.275], [3.938, 1.436, 7.176], [6.0, 2.682, 7.249], [5.997, 4.24, 5.152], [3.962, 5.67, 0.975], [3.926, 7.034, 3.062], [5.988, 8.335, 3.076], [6.007, 9.871, 0.987], [3.879, 5.744, 5.17], [3.92, 7.033, 7.181], [5.951, 8.251, 7.167], [6.004, 9.873, 5.16], [0.125, 0.096, 9.161], [0.074, 1.408, 11.259], [1.921, 2.979, 11.265], [1.991, 4.239, 9.178], [0.143, 0.077, 13.375], [0.056, 1.423, 15.371], [1.989, 2.814, 15.37], [1.991, 4.233, 13.358], [0.03, 5.658, 9.19], [0.067, 7.042, 11.25], [2.002, 8.568, 11.299], [1.982, 9.848, 9.184], [0.111, 5.734, 13.332], [0.061, 7.042, 15.374], [2.02, 8.492, 15.336], [1.983, 9.866, 13.357], [3.873, 0.026, 9.067], [3.958, 1.407, 11.262], [6.104, 2.844, 11.157], [6.001, 4.254, 9.16], [3.849, 0.009, 13.468], [3.938, 1.436, 15.369], [6.0, 2.682, 15.442], [5.997, 4.24, 13.345], [3.962, 5.67, 9.167], [3.926, 7.034, 11.255], [5.988, 8.335, 11.269], [6.007, 9.871, 9.18], [3.879, 5.744, 13.363], [3.92, 7.033, 15.374], [5.951, 8.251, 15.36], [6.004, 9.873, 13.353], [0.062, 0.031, 17.493], [0.026, 1.432, 19.488], [2.001, 2.855, 19.507], [2.008, 4.196, 17.461], [0.003, 0.093, 21.526], [0.031, 1.431, 23.692], [2.055, 2.961, 23.67], [2.009, 4.201, 21.553], [7.992, 5.573, 17.49], [0.025, 6.999, 19.485], [2.0, 8.45, 19.44], [2.014, 9.891, 17.459], [0.059, 5.649, 21.528], [0.02, 6.988, 23.695], [1.997, 8.566, 23.738], [2.017, 9.878, 21.556], [3.935, 0.089, 17.429], [3.969, 1.425, 19.485], [5.991, 2.769, 19.446], [5.984, 4.189, 17.462], [3.993, 0.163, 21.588], [3.966, 1.439, 23.693], [5.937, 2.86, 23.737], [5.981, 4.187, 21.558], [3.996, 5.592, 17.489], [3.97, 7.007, 19.477], [5.992, 8.363, 19.506], [5.979, 9.889, 17.467], [3.934, 5.678, 21.516], [3.976, 6.992, 23.692], [5.995, 8.507, 23.671], [5.975, 9.886, 21.548], [0.062, 0.031, 25.818], [0.026, 1.432, 27.813], [2.001, 2.855, 27.833], [2.008, 4.196, 25.787], [0.003, 0.093, 29.851], [0.031, 1.431, 32.017], [2.055, 2.961, 31.996], [2.009, 4.201, 29.879], [7.992, 5.573, 25.816], [0.025, 6.999, 27.811], [2.0, 8.45, 27.766], [2.014, 9.891, 25.785], [0.059, 5.649, 29.854], [0.02, 6.988, 32.02], [1.997, 8.566, 32.063], [2.017, 9.878, 29.882], [3.935, 0.089, 25.754], [3.969, 1.425, 27.811], [5.991, 2.769, 27.772], [5.984, 4.189, 25.788], [3.993, 0.163, 29.913], [3.966, 1.439, 32.019], [5.937, 2.86, 32.063], [5.981, 4.187, 29.883], [3.996, 5.592, 25.815], [3.97, 7.007, 27.803], [5.992, 8.363, 27.832], [5.979, 9.889, 25.793], [3.934, 5.678, 29.842], [3.976, 6.992, 32.018], [5.995, 8.507, 31.997], [5.975, 9.886, 29.873]]}, "superlattice_after_relaxing": {"cell_A": [[7.992, 0.0, 0.0], [0.0, 11.302, 0.0], [0.0, 0.0, 33.037]], "symbols": ["Al", "As", "Al", "As", "Al", "P", "Al", "As", "Al", "As", "Al", "As", "Al", "As", "Al", "P", "Al", "Sb", "Al", "As", "Al", "P", "Al", "Sb", "Al", "As", "Al", "Sb", "Al", "P", "Al", "Sb", "Al", "As", "Al", "As", "Al", "P", "Al", "As", "Al", "As", "Al", "As", "Al", "As", "Al", "P", "Al", "Sb", "Al", "As", "Al", "P", "Al", "Sb", "Al", "As", "Al", "Sb", "Al", "P", "Al", "Sb", "Mg", "S", "Mg", "S", "Mg", "Se", "Mg", "S", "Mg", "S", "Mg", "S", "Mg", "Se", "Mg", "Se", "Mg", "S", "Mg", "S", "Mg", "S", "Mg", "Se", "Mg", "S", "Mg", "Se", "Mg", "Se", "Mg", "Se", "Mg", "S", "Mg", "S", "Mg", "Se", "Mg", "S", "Mg", "S", "Mg", "S", "Mg", "Se", "Mg", "Se", "Mg", "S", "Mg", "S", "Mg", "S", "Mg", "Se", "Mg", "S", "Mg", "Se", "Mg", "Se", "Mg", "Se"], "positions_A": [[0.105, 0.15, 1.14], [0.076, 1.565, 3.148], [1.927, 3.133, 3.132], [1.985, 4.37, 1.051], [0.141, 0.231, 5.255], [0.057, 1.584, 7.238], [1.991, 2.974, 7.244], [1.992, 4.388, 5.228], [0.024, 5.761, 1.118], [0.069, 7.228, 3.105], [2.008, 8.749, 3.189], [1.979, 9.962, 1.065], [0.108, 5.889, 5.18], [0.062, 7.196, 7.228], [2.023, 8.649, 7.212], [1.987, 10.032, 5.244], [3.887, 0.095, 0.899], [3.962, 1.551, 3.06], [6.107, 2.992, 3.029], [6.011, 4.403, 1.057], [3.854, 0.174, 5.301], [3.94, 1.593, 7.216], [6.001, 2.842, 7.318], [5.996, 4.389, 5.217], [3.975, 5.723, 1.191], [3.926, 7.214, 3.155], [5.984, 8.512, 3.086], [6.014, 9.943, 0.917], [3.884, 5.899, 5.244], [3.926, 7.195, 7.242], [5.957, 8.417, 7.226], [6.005, 10.027, 5.199], [0.124, 0.256, 9.21], [0.077, 1.578, 11.291], [1.927, 3.148, 11.35], [1.994, 4.397, 9.249], [0.143, 0.243, 13.385], [0.051, 1.526, 15.374], [1.996, 2.871, 15.394], [1.989, 4.406, 13.457], [0.029, 5.814, 9.242], [0.066, 7.195, 11.304], [2.002, 8.719, 11.357], [1.982, 10.009, 9.247], [0.104, 5.919, 13.406], [0.055, 7.171, 15.475], [2.02, 8.593, 15.348], [1.976, 10.02, 13.412], [3.873, 0.188, 9.113], [3.955, 1.561, 11.32], [6.101, 3.003, 11.234], [6.0, 4.408, 9.233], [3.846, 0.158, 13.528], [3.941, 1.523, 15.452], [5.992, 2.735, 15.436], [5.996, 4.407, 13.427], [3.965, 5.828, 9.216], [3.927, 7.191, 11.29], [5.988, 8.488, 11.36], [6.007, 10.027, 9.259], [3.885, 5.924, 13.398], [3.931, 7.198, 15.386], [5.957, 8.403, 15.47], [6.01, 10.031, 13.462], [0.066, -0.034, 17.339], [0.022, 1.281, 19.411], [2.001, 2.693, 19.447], [2.009, 4.07, 17.391], [0.009, -0.058, 21.449], [0.027, 1.263, 23.634], [2.053, 2.785, 23.612], [2.006, 4.03, 21.495], [7.994, 5.487, 17.399], [0.023, 6.826, 19.459], [1.999, 8.262, 19.333], [2.009, 9.768, 17.361], [0.068, 5.486, 21.49], [0.026, 6.828, 23.65], [1.995, 8.414, 23.662], [2.012, 9.704, 21.457], [3.926, -0.014, 17.427], [3.971, 1.283, 19.496], [5.986, 2.624, 19.382], [5.976, 4.047, 17.373], [3.983, -0.007, 21.565], [3.969, 1.282, 23.655], [5.939, 2.71, 23.68], [5.985, 4.033, 21.497], [3.984, 5.549, 17.294], [3.97, 6.823, 19.4], [5.988, 8.179, 19.496], [5.98, 9.759, 17.496], [3.926, 5.506, 21.448], [3.968, 6.826, 23.632], [5.994, 8.331, 23.606], [5.977, 9.733, 21.503], [0.067, -0.125, 25.776], [0.025, 1.277, 27.776], [2.004, 2.69, 27.754], [2.007, 4.039, 25.721], [0.01, -0.037, 29.839], [0.035, 1.358, 32.025], [2.055, 2.903, 31.971], [2.014, 4.032, 29.792], [7.997, 5.423, 25.773], [0.026, 6.846, 27.766], [2.003, 8.294, 27.701], [2.01, 9.728, 25.719], [0.065, 5.46, 29.785], [0.043, 6.846, 31.941], [1.986, 8.471, 32.03], [2.012, 9.733, 29.815], [3.925, -0.074, 25.705], [3.97, 1.27, 27.751], [5.988, 2.616, 27.694], [5.985, 4.045, 25.725], [3.985, 0.008, 29.85], [3.954, 1.34, 31.954], [5.93, 2.816, 32.072], [5.977, 4.02, 29.812], [3.99, 5.444, 25.778], [3.972, 6.85, 27.776], [5.992, 8.211, 27.724], [5.978, 9.739, 25.703], [3.93, 5.503, 29.813], [3.957, 6.852, 32.014], [6.003, 8.333, 31.803], [5.98, 9.762, 29.725]]}, "run_times": ["r²SCAN+rVV10 relaxation of a strained layer in VASP, 2 runs (32 atoms): 1,011 to 3,548 s each on 16 vCPUs (AMD EPYC).", "r²SCAN and HSE06 levels of a strained layer in VASP, 2 runs (32 atoms): 589 to 1,010 s each on 16 vCPUs (AMD EPYC).", "r²SCAN levels of a strained layer, without and with spin–orbit coupling, in VASP, 2 runs (32 atoms): 285 to 526 s each on 16 vCPUs (AMD EPYC).", "r²SCAN relaxation of the superlattice in VASP (128 atoms): 2,757 s on 60 vCPUs (AMD EPYC)."]}